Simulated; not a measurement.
{"formula": "YRuGa4", "space_group": "Pmma", "property": "Bader charges", "method": {"name": "r²SCAN, with Bader's analysis of the density", "program": "our DFT code", "known_error": "In our tests on over 100 crystals, our DFT code's and VASP's mean charges of an element differed by 0.01 e in the median, and by about 0.3 e at most, in perchlorates, where our DFT code's match a calculation with all the electrons."}, "notes": ["Sites are numbered by element in the order of the structure's list, and are given only where an element's atoms differ by 0.05 e or more.", "A Bader charge is not an oxidation state: in a salt it's usually smaller, and in an alloy it also counts how the atoms share the space.", "Our own script averages the atoms' charges, and gives any maximum of the density on a bond between two like atoms of a non-metal or metalloid to those atoms.", "Electrons between the atoms, as in an electride, count as an atom's unless the density has a maximum there."], "values": {"mean_charges_e": {"Y": 1.65, "Ru": -1.07, "Ga": -0.14}, "charges_of_unlike_sites_e": {"Ga1": 0.12, "Ga2": -0.21, "Ga3": -0.24}, "mean_basin_volumes_Å3": {"Y": 16.1, "Ru": 19.5, "Ga": 17.8}}, "structure": {"cell": {"a": 7.722, "b": 4.05, "c": 6.823}, "sites": [["Y", "2e", 0.25, 0, 0.3712], ["Ru", "2e", 0.25, 0, 0.8009], ["Ga", "2a", 0, 0, 0], ["Ga", "2f", 0.25, 0.5, 0.0475], ["Ga", "4j", 0.0645, 0.5, 0.6788]], "relaxed_in": "r²SCAN", "starting_structure": "a calculated one from the Alexandria database"}, "ground_state": {"method": "r²SCAN", "program": "our DFT code", "energy_above_hull_meV_per_atom": 48, "magnetic_order": "none"}, "run_times": {"this_property": ["Our DFT code, r²SCAN single point with Bader charges (12 atoms, 450 k-points): 21 s on 16 vCPUs (AMD EPYC)."]}}